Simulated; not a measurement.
{"formula": "C34H35N3O2", "space_group": "P1", "property": "relaxed structure and formation energy", "method": {"name": "r²SCAN+rVV10", "program": "dft", "known_error": "On molecular and organic crystals with hydrogen in our tests, none with a Hubbard U, it put 14 formation energies 0.1 eV per atom below their measured enthalpies, and made volumes 5% too small, on average. Its competing phases and elements may have used any of our builds. Put on one zero, their energies agreed within 0.13 meV per atom in nine of ten, but about one magnetic run in fifty ended in another state."}, "notes": ["The hull is built from a list of measured and predicted phases of these elements, in the same method. Most of those were relaxed by a learned potential and then loosely by DFT, which in a few left the potential's cell as it was.", "The formation energy leaves out zero-point energy, which matters with so much hydrogen, and in our tests those of compounds rich in N–H bonds lay 0.06 to 0.19 eV per atom below their measured enthalpies.", "The cohesive energy is relative to free atoms, and not to free molecules.", "An organic compound can lie far above the hull and still keep, since its bonds change only over high barriers.", "The groups are judged by their atoms' distances, and leave out bonds to metals.", "A label such as C1 counts that element's sites, in the structure's order.", "The formation energy is relative to graphite, H₂ molecules, O₂ molecules and N₂ molecules.", "Our list of phases has no other structure of this formula, so none was compared.", "In a crystal of molecules, the gap in r²SCAN+rVV10 was typically 35 to 45% narrower than by G₀W₀ in our tests."], "caution": "Some of these results are doubtful; see the notes after them.", "values": {"formation_energy_eV_per_atom": -0.078, "energy_above_hull_meV_per_atom": 165, "cohesive_energy_eV_per_atom": 5.0, "band_gap_eV": 3.29, "gap_is_direct": true, "least_direct_gap_eV": 3.29, "density_g_per_cm3": 1.32, "volume_Å3_per_atom": 8.82, "magnetic_order": "none", "covalent_groups_of_non_metals_per_formula_unit": {"C34H35N3O2": 1}, "dimensions_of_bonding": 0, "is_polar": true, "nearest_neighbours_Å": {"H–N": 1.01, "C–H": 1.08, "C–O": 1.22, "C–N": 1.34, "C–C": 1.37}, "neighbours": {"C1, C4 and C24": "3 H at 1.09 Å and 1 C at 1.53 Å", "C2, C3, C6, C8, C9, C10, C11, C13, C14, C16, C18, C23, C26, C27, C30 and C32": "1 H at 1.08 to 1.09 Å and 2 C at 1.37 to 1.42 Å (C–C–C 120 to 122°)", "C5, C7, C15, C20, C21 and C34": "3 C at 1.38 to 1.51 Å", "C12 and C31": "2 H at 1.08 to 1.10 Å (108 to 116° apart), 1 N at 1.45 to 1.48 Å and 1 C at 1.49 to 1.50 Å (N–C–C 60 to 114°)", "C17 and C29": "1 O at 1.22 to 1.23 Å, 1 N at 1.34 to 1.38 Å and 1 C at 1.52 to 1.54 Å", "C19, C22 and C28": "1 H at 1.09 to 1.10 Å, 1 N at 1.46 to 1.49 Å and 2 C at 1.49 to 1.54 Å", "C25": "2 H at 1.09 Å (108° apart) and 2 C at 1.51 and 1.54 Å (C–C–C 114°)", "C33": "1 N at 1.48 Å and 3 C at 1.53 Å", "H1, H2, H3, H4, H5, H6, H7, H8, H9, H10, H11, H12, H13, H14, H15, H16, H17, H18, H19, H20, H21, H22, H23, H24, H25, H26, H27, H28, H29, H30, H31, H32, H33 and H35": "1 C at 1.08 to 1.10 Å", "H34": "1 N at 1.01 Å, facing 1 O at 2.42 Å (N–H···O 129°)", "O1 and O2": "1 C at 1.22 to 1.23 Å", "N1": "3 C (1 at 1.38, 1 at 1.45 and 1 at 1.46 Å)", "N2": "3 C (1 at 1.47, 1 at 1.48 and 1 at 1.49 Å)", "N3": "1 H at 1.01 Å and 2 C at 1.34 and 1.48 Å (C–N–C 126°)"}, "lowest_mixture_of_other_formulas": [{"formula": "C", "share_of_atoms": 0.385}, {"formula": "CH4", "space_group": "I-43m", "share_of_atoms": 0.372, "formation_energy_eV_per_atom": -0.258, "structure_is_from": "the Materials Project"}, {"formula": "NH3·H2O", "space_group": "Pbca", "share_of_atoms": 0.189, "formation_energy_eV_per_atom": -0.675}, {"formula": "NH3", "space_group": "P2_13", "share_of_atoms": 0.054, "formation_energy_eV_per_atom": -0.365, "structure_is_from": "the Materials Project"}], "energy_above_that_mixture_meV_per_atom": 165}, "structure": {"cell": {"a": 6.176, "b": 7.564, "c": 14.281, "alpha": 101.45, "beta": 92.91, "gamma": 89.82}, "sites": [["C", "1a", 0, 0, 0], ["C", "1a", 0.0494, 0.0721, 0.7036], ["C", "1a", 0.1114, 0.1907, 0.7878], ["C", "1a", 0.1116, 0.7157, 0.8917], ["C", "1a", 0.1286, 0.8766, 0.5476], ["C", "1a", 0.1766, 0.7521, 0.3802], ["C", "1a", 0.2019, 0.9925, 0.6392], ["C", "1a", 0.2491, 0.861, 0.4658], ["C", "1a", 0.3302, 0.2286, 0.8102], ["C", "1a", 0.3418, 0.2637, 0.383], ["C", "1a", 0.38, 0.4505, 0.5466], ["C", "1a", 0.374, 0.4143, 0.0597], ["C", "1a", 0.4214, 0.0318, 0.6632], ["C", "1a", 0.4284, 0.1447, 0.3091], ["C", "1a", 0.4617, 0.323, 0.4705], ["C", "1a", 0.4839, 0.1479, 0.7482], ["C", "1a", 0.4585, 0.7027, 0.1688], ["C", "1a", 0.5048, 0.5089, 0.6294], ["C", "1a", 0.5692, 0.3918, 0.1222], ["C", "1a", 0.6407, 0.0763, 0.3188], ["C", "1a", 0.6756, 0.2549, 0.481], ["C", "1a", 0.6654, 0.7483, 0.2312], ["C", "1a", 0.7164, 0.442, 0.6395], ["C", "1a", 0.722, 0.8151, 0.8908], ["C", "1a", 0.7386, 0.9455, 0.2386], ["C", "1a", 0.759, 0.1308, 0.4041], ["C", "1a", 0.7999, 0.3181, 0.5669], ["C", "1a", 0.7878, 0.4801, 0.1156], ["C", "1a", 0.8085, 0.5469, 0.021], ["C", "1a", 0.8611, 0.6721, 0.4533], ["C", "1a", 0.9133, 0.5268, 0.2813], ["C", "1a", 0.933, 0.7807, 0.5392], ["C", "1a", 0.9307, 0.8084, 0.9523], ["C", "1a", 0.9831, 0.6544, 0.3725], ["H", "1a", 0.0512, 0.4432, 0.2554], ["H", "1a", 0.0666, 0.5769, 0.8593], ["H", "1a", 0.0364, 0.0756, 0.9452], ["H", "1a", 0.1426, 0.7888, 0.8349], ["H", "1a", 0.144, 0.9981, 0.0475], ["H", "1a", 0.1788, 0.3146, 0.3756], ["H", "1a", 0.218, 0.5027, 0.538], ["H", "1a", 0.261, 0.7158, 0.9359], ["H", "1a", 0.27, 0.7425, 0.3174], ["H", "1a", 0.2473, 0.3125, 0.0488], ["H", "1a", 0.3847, 0.3216, 0.8746], ["H", "1a", 0.3341, 0.0996, 0.2425], ["H", "1a", 0.3992, 0.9365, 0.4687], ["H", "1a", 0.3929, 0.4849, 0.0019], ["H", "1a", 0.4407, 0.607, 0.6872], ["H", "1a", 0.5426, 0.9717, 0.6144], ["H", "1a", 0.5722, 0.2757, 0.1564], ["H", "1a", 0.653, 0.1805, 0.7668], ["H", "1a", 0.5954, 0.8863, 0.9338], ["H", "1a", 0.6201, 0.7338, 0.3027], ["H", "1a", 0.6637, 0.68, 0.8582], ["H", "1a", 0.6991, 0.984, 0.1699], ["H", "1a", 0.7104, 0.5972, 0.4499], ["H", "1a", 0.7532, 0.8887, 0.8343], ["H", "1a", 0.8136, 0.4889, 0.7052], ["H", "1a", 0.7855, 0.4375, 0.2973], ["H", "1a", 0.8386, 0.7849, 0.6015], ["H", "1a", 0.9216, 0.0793, 0.4129], ["H", "1a", 0.8791, 0.0464, 0.6847], ["H", "1a", 0.9148, 0.9483, 0.2505], ["H", "1a", 0.9116, 0.3759, 0.1132], ["H", "1a", 0.9634, 0.2681, 0.5742], ["H", "1a", 0.8686, 0.0687, 0.041], ["H", "1a", 0.9638, 0.7639, 0.0959], ["H", "1a", 0.9894, 0.2558, 0.8349], ["O", "1a", 0.3466, 0.8135, 0.138], ["O", "1a", 0.7543, 0.4461, 0.9448], ["N", "1a", 0.4014, 0.5225, 0.1557], ["N", "1a", 0.8408, 0.6168, 0.2023], ["N", "1a", 0.8903, 0.7138, 0.0309]], "relaxed_in": "r²SCAN+rVV10", "before_relaxation": {"source": "a measured one from the Crystallography Open Database", "space_group": "P1", "cell": {"a": 6.305, "b": 7.699, "c": 14.46, "alpha": 102.44, "beta": 91.85, "gamma": 90.34}, "sites": [["C", "1a", 0, 0, 0], ["C", "1a", 0.0024, 0.0803, 0.6969], ["C", "1a", 0.0624, 0.1946, 0.7815], ["C", "1a", 0.0725, 0.7201, 0.8835], ["C", "1a", 0.0843, 0.8835, 0.5415], ["C", "1a", 0.1384, 0.765, 0.3749], ["C", "1a", 0.1531, 0.998, 0.6338], ["C", "1a", 0.2043, 0.8718, 0.4604], ["C", "1a", 0.2748, 0.2259, 0.8053], ["C", "1a", 0.3143, 0.2678, 0.3734], ["C", "1a", 0.3357, 0.4545, 0.5369], ["C", "1a", 0.3616, 0.4191, 0.0583], ["C", "1a", 0.3664, 0.0302, 0.6595], ["C", "1a", 0.405, 0.1498, 0.3021], ["C", "1a", 0.4229, 0.3279, 0.4616], ["C", "1a", 0.4263, 0.1431, 0.7444], ["C", "1a", 0.4429, 0.7057, 0.166], ["C", "1a", 0.4474, 0.5111, 0.6203], ["C", "1a", 0.5536, 0.4011, 0.1184], ["C", "1a", 0.6115, 0.0822, 0.3142], ["C", "1a", 0.6295, 0.2628, 0.4749], ["C", "1a", 0.6422, 0.7552, 0.2278], ["C", "1a", 0.6515, 0.4472, 0.6327], ["C", "1a", 0.7025, 0.8358, 0.8999], ["C", "1a", 0.7134, 0.9502, 0.2354], ["C", "1a", 0.7179, 0.1382, 0.399], ["C", "1a", 0.7415, 0.3264, 0.5619], ["C", "1a", 0.7662, 0.4915, 0.1103], ["C", "1a", 0.7861, 0.5603, 0.0183], ["C", "1a", 0.8294, 0.678, 0.4459], ["C", "1a", 0.8872, 0.538, 0.2743], ["C", "1a", 0.8954, 0.7851, 0.5322], ["C", "1a", 0.913, 0.8175, 0.9518], ["C", "1a", 0.9513, 0.6643, 0.366], ["H", "1a", 0.009, 0.4612, 0.2524], ["H", "1a", 0.016, 0.6019, 0.8535], ["H", "1a", 0.0249, 0.0701, 0.9522], ["H", "1a", 0.0988, 0.7877, 0.8347], ["H", "1a", 0.134, 0.9869, 0.0339], ["H", "1a", 0.176, 0.3103, 0.3636], ["H", "1a", 0.1982, 0.4999, 0.5289], ["H", "1a", 0.2058, 0.708, 0.9182], ["H", "1a", 0.2222, 0.7599, 0.321], ["H", "1a", 0.2547, 0.3214, 0.0468], ["H", "1a", 0.317, 0.304, 0.8633], ["H", "1a", 0.3291, 0.112, 0.2433], ["H", "1a", 0.3328, 0.9385, 0.4645], ["H", "1a", 0.379, 0.4786, 0.0047], ["H", "1a", 0.3865, 0.5943, 0.6703], ["H", "1a", 0.4721, 0.974, 0.6184], ["H", "1a", 0.5596, 0.2914, 0.1448], ["H", "1a", 0.5727, 0.164, 0.761], ["H", "1a", 0.6025, 0.9009, 0.9448], ["H", "1a", 0.6061, 0.744, 0.2931], ["H", "1a", 0.6439, 0.7173, 0.8718], ["H", "1a", 0.6793, 0.9839, 0.1743], ["H", "1a", 0.6993, 0.6133, 0.4412], ["H", "1a", 0.7257, 0.9008, 0.8498], ["H", "1a", 0.7283, 0.4883, 0.691], ["H", "1a", 0.7702, 0.4603, 0.2863], ["H", "1a", 0.8104, 0.7915, 0.5858], ["H", "1a", 0.8551, 0.0927, 0.4078], ["H", "1a", 0.8558, 0.0572, 0.6815], ["H", "1a", 0.8694, 0.9586, 0.2458], ["H", "1a", 0.8758, 0.3975, 0.1079], ["H", "1a", 0.8804, 0.2848, 0.5713], ["H", "1a", 0.8974, 0.0608, 0.045], ["H", "1a", 0.944, 0.7627, 0.0849], ["H", "1a", 0.9577, 0.2514, 0.8229], ["O", "1a", 0.3352, 0.8118, 0.1347], ["O", "1a", 0.7242, 0.4646, 0.9426], ["N", "1a", 0.3865, 0.5277, 0.1543], ["N", "1a", 0.8172, 0.6278, 0.1975], ["N", "1a", 0.8766, 0.7206, 0.0289]]}}, "measured": ["Measured at 147 K: a = 6.305 Å, b = 7.699 Å, c = 14.460 Å, α = 102.44°, β = 91.85° and γ = 90.34° (Zaretsky et al., The Journal of organic chemistry, 2014; COD 4030090). The relaxed volume is 4.7% smaller. In the measured cell, the relaxed fractional coordinates put every atom but H within 0.23 Å of its measured place, and every H within 0.44 Å. A measured place of H is often rough, above all where it was found with X-rays, which hardly see H and put it too near the atom that it is bonded to."], "notes_on_the_results": {"notes": ["DFT reaches this structure both by itself and after a learned potential has taken the relaxation's first steps. No distortion of lower symmetry was looked for, except any that an order of spins or orbitals brings, so the crystal may be unstable against one.", "The crystal's relaxation moved far from the starting structure.", "The strongest bonds, judged by their lengths, form separate C₃₄H₃₅O₂N₃ groups, and the shortest contact between those is H–H at 1.98 Å. Between atoms other than H it is O–N at 3.16 Å.", "No moments survive from a start with parallel spins.", "The band gap is direct, at the zone-boundary point k = (0.5, −0.5, 0). The valence bands are as high at a point near k = (0.42, 0.28, −0.25), to within 0.01 eV. Here k is in the reciprocal axes of the conventional cell."]}, "run_times": {"relaxation_and_ground_state": ["The learned potential PET-MAD, first guess at the structure, which DFT may not use (74 atoms): 53 s on 4 vCPUs (Intel Xeon).", "r²SCAN+rVV10 single point, 2 runs (74 atoms, 18 k-points, spin-polarised): 19 to 38 s each on 16 vCPUs.", "r²SCAN+rVV10 relaxation, 3 runs (74 atoms): from 35 s (60 k-points, 2 steps) to 2.2 min (18 k-points, 15 steps) on 16 vCPUs, summing to 3.9 min.", "r²SCAN+rVV10 single point with band energies, 2 runs (74 atoms, 18 k-points): 41 s (bands at 68 k-points) and 48 s (bands at 72 k-points) on 16 vCPUs (AMD EPYC).", "Together these used 1.7 vCPU-hours."]}}